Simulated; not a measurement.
{"step": "cyclo[CH(O)CHCHCHCH]* → cyclo[CCHCH(O)CHCH]* + H*", "face": "Ir(100)", "about": "Part of a network of reactions for the thermal atomic layer deposition of Ir on itself. The slab was cut from the crystal at rev-vdW-DF2's lattice (a = 3.859 Å), and is 7.7 Å thick, with its lowest 60% of atoms held. In rev-vdW-DF2 its surface energy is 22% above that of the lowest face that was tried, (111). In rev-vdW-DF2's tests of this slab with Cl, CO and an adatom, a finer k-mesh than the energies' moved an energy of adsorption by up to 0.009 eV (0.5%), a wider cell (where the site was the same) by 0.02 eV (0.9%), and more held layers by 0.06 eV (3.3%), where the percentages are of those energies' mean size. This face is as it was cut. A real clean Ir(100) takes on a denser, nearly hexagonal top layer, which many adsorbates undo, and which wasn't calculated.", "method": "Plane-wave PAW DFT in our DFT code. rev-vdW-DF2 made the structures and vibrations, from starts that learned potentials proposed, and r²SCAN+rVV10, optB88-vdW and RPBE are single points on those structures. optB88-vdW is close kin to rev-vdW-DF2, so their agreement shows little, and RPBE has no dispersion, so it binds large fragments too weakly. A star marks what is adsorbed. Each fragment is alone in its cell on a clean face, where a film that grows is crowded and rough. Energies are electronic, with no zero-point energy unless they say so. The slab is Ir80, with its lowest 48 atoms held, in a cell of 1.19 nm² by 25 Å, with a dipole correction. Its k-mesh is 2×2 shifted for structures and 3×3 shifted for energies, which are extrapolated from a Gaussian smearing of 0.2 eV. Each energy had a search for lower electronic states. rev-vdW-DF2's also tested for a magnet, and the other methods have spin only where it found one. Wavenumbers are with the slab held still, so by the reduced mass the stretch of a bond to one of its atoms is too low, by up to about half where that atom is much the lighter. Reactants and products are each at their lowest found, and apart, from runs that aren't among those timed here. Atoms count as bonded within 1.22 times the sum of their covalent radii plus 0.1 Å, and hollows of different stacking aren't told apart.", "search": "The learned potential PET-MAD began 18 scans and 40 guesses with the bonds half made, and refined the lowest, which it also tried at 24 other places. Another learned potential climbed from 32 copies of the lowest tops. DFT tried 1 of the lowest paths, and a lower one may exist. Moves between sites and conformers are taken to be faster than the step. One calculator jumped between all these structures, which is the likely cause of any warning on its trajectory's energy.", "known_errors": ["Against 15 barriers of small molecules on Ru, Rh, Ir and NiAl, derived from measurements (three are those of functionals that match molecular beams, one of them RPBE), the mean absolute error was 0.41 eV (46% of the mean size) in rev-vdW-DF2, 0.50 (55%) in r²SCAN+rVV10, 0.35 (39%) in optB88-vdW and 0.16 (18%) in RPBE. On average rev-vdW-DF2 put the 7 from the gas 0.56 eV (77%) too low, the 5 splittings on the surface 0.29 eV (31%) too low and the 3 recombinations 0.28 eV (22%) too high. In rev-vdW-DF2, 29 differences between them of over 0.2 eV (0.87 on average) were 58% off, and 86% had the right sign. So rev-vdW-DF2 missed our pass mark (0.2 eV and 25%, with differences under 50% off and 85% right in sign). RPBE met it. Trends between faces are barely tested. No measured case had a halogen, a precursor or a large ligand, or was on Mo or a silicide.", "A random 162 steps were searched again on PET-MAD alone, about three times as hard and from another seed. In rev-vdW-DF2 its top was over 0.1 eV lower (about 14% of a typical barrier) in 24, and that much higher in 11. Only 10 of the lower ones were converged saddles that lead to the products, and those were at most 0.5 eV lower.", "As a test of the program alone, VASP made r²SCAN+rVV10 single points on the same structures for 1099 steps of smaller fragments without spin. Its barriers differed from our DFT code's by a mean 0.004 eV (0.6% of their mean size), and by at most 0.03."], "outcome": "The top is a saddle that was converged on DFT's forces, with a negative curvature along its mode. DFT relaxations from its two sides gave the structures before and after it. Those could stop at 0.05 eV/Å, so either may be a shelf and no true minimum.", "top_above_the_reactants_eV": {"rev-vdW-DF2": 0.88, "r²SCAN+rVV10": 0.88, "optB88-vdW": 0.99, "RPBE": 0.97, "range": "0.11 eV, 12% of their mean size (0.11 eV without RPBE)"}, "reaction_energy_eV": {"rev-vdW-DF2": 0.3, "r²SCAN+rVV10": 0.24, "optB88-vdW": 0.4, "RPBE": 0.4, "range": "0.16 eV, 48% of their mean size (0.16 eV without RPBE)", "signs": "agree"}, "rates": {"about": "By transition-state theory, at kT/h over the highest in free energy of the top and the two sides, with no tunnelling, diffusion or count of equivalent paths. Where two fragments meet, a constant is per site, and is to be multiplied by both coverages. The adsorbate's atoms vibrate harmonically on a rigid slab, with imaginary modes and those under 50 cm⁻¹ raised to that, which understates the entropy of what is loosely bound.", "°C": [200, 300, 400], "forward": {"rev-vdW-DF2_zero_point_change_to_the_top_eV": -0.2, "rev-vdW-DF2_prefactor_over_the_top_at_300_°C_per_s": "8.3e+12", "log10_rate_constant_per_s": {"rev-vdW-DF2": [5.6, 7.0, 7.9], "r²SCAN+rVV10": [5.6, 6.9, 7.9], "optB88-vdW": [4.4, 6.0, 7.1], "RPBE": [4.6, 6.2, 7.2], "range": [1.2, 1.0, 0.8], "range_without_RPBE": [1.2, 1.0, 0.8]}}, "backward": {"rev-vdW-DF2_zero_point_change_to_the_top_eV": -0.01, "rev-vdW-DF2_prefactor_over_the_top_at_300_°C_per_s": "9.6e+12", "log10_rate_constant_per_s": {"rev-vdW-DF2": [6.9, 8.0, 8.8], "r²SCAN+rVV10": [6.3, 7.5, 8.3], "optB88-vdW": [6.9, 8.0, 8.8], "RPBE": [7.0, 8.1, 8.9], "range": [0.7, 0.6, 0.6], "range_without_RPBE": [0.6, 0.5, 0.5]}}}, "in_rev-vdW-DF2": {"apart": {"cyclo[CH(O)CHCHCHCH]*": "O to 2 Ir; C to 1 Ir (×4)", "H*": "H to 2 Ir", "cyclo[CCHCH(O)CHCH]*": "O to 2 Ir; C to 1 Ir (×2); C to 2 Ir (×2)"}, "along_the_path": {"before": {"eV_against_the_top_on_the_structures_mesh": -0.86, "parting_C6–H7_Å": 1.09, "bonded": "O to 2 Ir; C to 1 Ir (×4)"}, "top": {"eV_against_the_top_on_the_structures_mesh": 0.0, "parting_C6–H7_Å": 1.6, "bonded": "O to 2 Ir; C to 1 Ir (×2); C to 2 Ir (×2); H to 1 Ir"}, "after": {"eV_against_the_top_on_the_structures_mesh": -0.62, "parting_C6–H7_Å": 2.97, "bonded": "O to 2 Ir; C to 1 Ir (×2); C to 2 Ir (×2); H to 2 Ir"}}, "at_the_top": {"bonds_to_the_slab_Å": {"O1–Ir(s)": [2.12, 2.23], "C4–Ir(s)": [2.07], "C6–Ir(s)": [2.15, 2.15], "H7–Ir(s)": [1.67], "C8–Ir(s)": [2.21, 2.48], "C10–Ir(s)": [2.09]}, "own_bonds_Å": {"O1–C2": 1.48, "C2–C4": 1.55, "C4–C6": 1.47, "C6–C8": 1.49, "C2–C10": 1.53, "C8–C10": 1.47}, "bader_charge_e": -0.71, "bader_charges_e": {"O1": -0.89, "C2": 0.44, "C4": -0.1, "C6": -0.19, "C8": -0.16, "C10": -0.09}, "work_function_eV": {"clean": 5.81, "with_it": 4.93}, "d_band_centre_of_the_bonded_atoms_when_clean_eV": -2.02, "largest_move_of_a_slab_atom_Å": 0.24, "wavenumbers_cm-1": "911i 177 199 255 324 368 414 438 451 509 551 578 694 735 790 798 851 873 912 925 969 1025 1114 1148 1211 1238 1259 1273 1872 2907 2920 3072 3073", "structure_Å": "O1 0.00 0.00 1.69; C2 -0.01 -1.29 2.41; H3 -0.05 -0.98 3.47; C4 -1.17 -2.25 2.05; H5 -2.12 -2.16 2.57; C6 -0.61 -3.53 1.58; H7 -1.34 -4.92 1.89; C8 0.86 -3.49 1.79; H9 1.39 -4.35 2.25; C10 1.24 -2.12 2.12; H11 2.14 -1.91 2.70; Ir(s) -1.32 0.40 0.07; Ir(s) 1.49 0.42 0.08; Ir(s) -1.32 -2.26 -0.01; Ir(s) -1.28 -5.07 0.24; Ir(s) 1.53 -5.09 0.02; Ir(s) 1.54 -2.29 0.06"}}, "run_times": ["a search for a fragment's poses with the learned potential PET-MAD (91 atoms): 694 s on 16 vCPUs (Intel Xeon).", "a search for a step's saddles with the learned potential PET-MAD (91 atoms): 1,860 s on 16 vCPUs (Intel Xeon).", "rev-vdW-DF2 search for a saddle and its ends in our DFT code, with the learned potential PET-MAD choosing the steps (91 atoms): 891 s on 16 vCPUs (AMD EPYC).", "rev-vdW-DF2 relaxation of a slab in our DFT code (80 atoms): 58 s on 16 vCPUs (Intel Xeon).", "rev-vdW-DF2 single point on a slab in our DFT code, with a search for lower electronic states, 3 runs (80 to 91 atoms): 29 to 641 s each on 16 vCPUs (AMD EPYC).", "r²SCAN+rVV10 single point on a slab in our DFT code, with a search for lower electronic states, 2 runs (80 to 91 atoms): 193 to 294 s each on 16 vCPUs (AMD EPYC).", "optB88-vdW single point on a slab in our DFT code, with a search for lower electronic states, 2 runs (80 to 91 atoms): 49 to 151 s each on 16 vCPUs (AMD EPYC, Intel Xeon).", "RPBE single point on a slab in our DFT code, with a search for lower electronic states, 2 runs (80 to 91 atoms): 53 to 56 s each on 16 vCPUs (AMD EPYC).", "searches for saddles and their ends with a learned potential, and not DFT (91 atoms): 15 s on one shared H100.", "rev-vdW-DF2 force constants of an adsorbate by finite differences in our DFT code, 2 runs (91 atoms): 783 to 1,417 s each on 16 vCPUs (Intel Xeon)."]}